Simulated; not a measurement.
{"formula": "Sr3Ru2O7", "space_group": "I4/mmm", "property": "thermal expansion", "method": {"name": "harmonic phonons by finite displacements in r²SCAN", "program": "Our DFT code for the forces and phonopy 4.13 for the interpolation, with our own scripts for the force constants and sums", "known_error": "In our tests of r²SCAN, 11 of 136 crystals with a measured structure had an imaginary mode, and in 7 crystals whose lowest mode was at 20i to 73i cm⁻¹, VASP's lay within 9 cm⁻¹ of it."}, "notes": ["The electrons are smeared by 0.15 eV, which weakens any anomaly that comes from the Fermi surface.", "The k-points can move a metal's low modes far: in our tests a denser mesh raised one by half in one metal, and made a large imaginary one real in another.", "The spectrum is that of this magnetic state, and weak moments that the real metal lacks could hide an instability.", "Wavevectors q are in the reciprocal axes of the conventional cell.", "The remaining notes are on the crystal's structure and ground state.", "A real form can lie above another if it is made at high pressure or temperature. DFT can also misrank two forms, as r²SCAN puts rutile above anatase, and hcp Co above bcc.", "Without a U, r²SCAN can turn an insulating oxide or halide with moments into a metal.", "r²SCAN can give a metal moments that are too large, or that the real one lacks, and can choose the wrong order."], "caution": "Some of these results are doubtful; see the notes after them.", "values": {"mean_linear_expansion_at_300_K_1e-6_per_K": null}, "structure": {"cell": {"a": 3.942, "c": 20.278}, "sites": [["Sr", "2a", 0, 0, 0], ["Sr", "4e", 0, 0, 0.1837], ["Ru", "4e", 0, 0, 0.4024], ["O", "2b", 0, 0, 0.5], ["O", "4e", 0, 0, 0.3043], ["O", "8g", 0, 0.5, 0.0963]], "relaxed_in": "r²SCAN", "starting_structure": "a calculated one from the Materials Project"}, "ground_state": {"method": "r²SCAN", "program": "our DFT code", "energy_above_hull_meV_per_atom": 6, "magnetic_order": "ferromagnetic", "kind_of_order_is_decided_in_this_method": false}, "notes_on_the_results": {"notes": ["No expansion was calculated, since the quasi-harmonic approximation needs every phonon to be real.", "The imaginary modes weren't calculated again with more k-points, although too few can make one where the bands are steep.", "There are imaginary modes at 2 of the 4 wavevectors that were calculated. The lowest calculated mode is 128i cm⁻¹ at q = (1/2, 1/2, 0). It has 100% of its kinetic energy on O, and moves the atoms mostly perpendicular to c. O moves furthest. So in r²SCAN the crystal would distort at 0 K, but that functional can invent such a mode in a magnetic metal. In our test it gave a stable ferromagnet (hcp Co) a mode of about 250i cm⁻¹ in two codes, where PBEsol has a real one at 266 cm⁻¹.", "The remaining notes are on the crystal's structure and ground state.", "The crystal lies 6 meV per atom above another structure of this formula, one from the Materials Project in space group Ccce.", "The magnetic order is undecided, since the lowest states are too close to rank with confidence.", "The ground state leaves out spin–orbit coupling, which is strong on Ru, and can change or remove the moments, and with them the order and any gap."]}, "run_times": {"this_property": ["Our DFT code, r²SCAN single point (12 atoms, 512 k-points, spin-polarised): 70 s on 4 vCPUs (Intel Xeon Platinum 8259CL).", "Our DFT code, r²SCAN single point, 37 runs (spin-polarised): from 32 s (12 atoms, 512 k-points) to 1.8 min (24 atoms, 256 k-points) on 16 vCPUs (AMD EPYC), summing to 43 min.", "phonopy, phonon spectrum and thermal properties from given force constants (12 atoms): 2 s on 4 vCPUs (AMD EPYC).", "phonopy, phonon density of states from given force constants (12 atoms): 1 s on 4 vCPUs (AMD EPYC).", "Together these used 11 vCPU-hours."]}}